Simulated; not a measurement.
{"material": "InSe on BiOBr", "family": "stacked monolayers of unlike semiconductors", "design": {"first": "BiOBr", "second": "InSe"}, "what": "The band offsets of one monolayer on another. The barrier for an electron is the second sheet's conduction edge less the first's, and for a hole the first's valence edge less the second's. Where a sheet's two faces are of different elements, the one named last faces the other sheet. A polar sheet's free structure may be given either way up. No sheet's stability was tested. Structures are Cartesian, in Å.", "method": "Each free sheet is relaxed in r²SCAN+rVV10 within its structure type, after a rough relaxation in PBEsol. Its band edges against the vacuum are HSE06's, with r²SCAN's shift by spin–orbit coupling. A slightly strained common cell, relaxed in r²SCAN+rVV10, adds the dipole that joining makes. It stands for a twisted or incommensurate stack, on which the spacing and binding depend. The sheets' mixing of states and screening of each other are left out, as are excitons, and an alloy is one ordered cell. All is in VASP, without spin polarisation.", "check_against_measurements": {"summary": "No barrier for electrons was scored against a measurement in this family. Five between dichalcogenides of Mo, W or Pt were missed by 0.07 eV on average (Baranowski 2017, Li 2021, Catanzaro 2023, Zhao 2024, Zhang 2025). The one that was found for another sheet, from MoS₂ into BN, is converted from two measurements for holes that disagree (Xing 2020, Huberich 2026), and the calculation is 1.3 eV under their mean. The barrier for holes failed its check, mostly through doubtful measurements that it missed by up to 2.8 eV, as from WSe₂ into SnS₂ (Zribi 2019). It was 0.4 to 0.5 eV too small into BN from three dichalcogenides (Ulstrup 2019, Sushko 2020, Magorrian 2022), and 0.4 too large from MoSe₂ into PbI₂ (Xiao 2020). From WS₂ into GaS it is 0.97 eV, against 0.58 for stoichiometric GaS and 0.92 for a sulphur-poor film (Lu 2021). The least change below is a guess from those misses. No binding energy was checked.", "properties": {"barrier for electrons": {"bar": "unchecked", "least_change_taken_as_resolved": "0.6 eV"}}, "failed": {"barrier for holes": "an error in a change of 1.12 eV, against a bar of 0.35 and 1.07 for predicting no change, mostly through three doubtful measurements among nine"}}, "first": {"name": "BiOBr", "formula": "BiOBr", "structure_type": "square, like PbFCl", "edges_against_the_facing_vacuum_eV": {"r2SCAN": {"valence": -7.564, "conduction": -4.671}, "HSE06": {"valence": -7.965, "conduction": -4.554}, "HSE06_with_spin_orbit_shift": {"valence": -7.905, "conduction": -4.822}}, "edges_in_this_cell's_zone": ["0.43 Å⁻¹ from Γ", "Γ"], "gap_eV": 3.083, "least_direct_gap_eV": 3.576, "vacuum_rise_from_far_to_facing_side_eV": 0.0, "before_relaxing": {"symbols": ["Br", "Bi", "O", "O", "Bi", "Br"], "cell": [[3.876, 0.0, 0.0], [0.0, 3.876, 0.0], [0.0, 0.0, 19.5568]], "positions": [[0.0, 1.938, 7.0], [1.938, 0.0, 8.57], [0.0, 0.0, 9.7784], [1.938, 1.938, 9.7784], [0.0, 1.938, 10.9868], [1.938, 0.0, 12.5568]]}, "relaxed": {"symbols": ["Br", "Bi", "O", "O", "Bi", "Br"], "cell": [[3.898325, 0.0, 0.0], [0.0, 3.898325, 0.0], [0.0, 0.0, 19.696938]], "positions": [[0.0, 1.949162, 7.0], [1.949162, 0.0, 8.593389], [0.0, 0.0, 9.848469], [1.949162, 1.949162, 9.848469], [0.0, 1.949162, 11.103549], [1.949162, 0.0, 12.696938]]}}, "second": {"name": "InSe", "formula": "InSe", "structure_type": "like GaSe, with pairs of bonded cations", "edges_against_the_facing_vacuum_eV": {"r2SCAN": {"valence": -6.247, "conduction": -4.191}, "HSE06": {"valence": -6.51, "conduction": -4.098}, "HSE06_with_spin_orbit_shift": {"valence": -6.481, "conduction": -4.092}}, "edges_in_this_cell's_zone": ["0.26 Å⁻¹ from Γ", "Γ"], "gap_eV": 2.388, "least_direct_gap_eV": 2.426, "vacuum_rise_from_far_to_facing_side_eV": 0.0, "before_relaxing": {"symbols": ["Se", "In", "In", "Se"], "cell": [[4.0348, 0.0, 0.0], [-2.0174, 3.494239, 0.0], [0.0, 0.0, 19.238218]], "positions": [[0.0, 2.329493, 7.0], [0.0, 0.0, 8.199109], [0.0, 0.0, 11.039109], [0.0, 2.329493, 12.238218]]}, "relaxed": {"symbols": ["Se", "In", "In", "Se"], "cell": [[4.011502, 0.0, 0.0], [-2.005751, 3.474063, 0.0], [0.0, 0.0, 19.338105]], "positions": [[-0.0, 2.316042, 7.0], [-0.0, 0.0, 8.276036], [-0.0, 0.0, 11.062069], [-0.0, 2.316042, 12.338105]]}}, "alignment": "type II, with electrons in BiOBr and holes in InSe, 1.61 eV apart", "barriers_from_first_into_second_eV": {"electron": 0.774, "hole": -1.469}, "stack": {"principal_strains": [[0.0146, -0.0138], [0.0144, -0.014]], "spacing_A": 3.482, "rigid_binding_meV_per_A2": 10.97, "rise_of_second_sheet_by_the_dipole_eV": 0.045, "before_relaxing": {"symbols": ["Br", "Bi", "O", "O", "Bi", "Br", "Br", "Bi", "O", "O", "Bi", "Br", "Br", "Bi", "O", "O", "Bi", "Br", "Br", "Bi", "O", "O", "Bi", "Br", "Br", "Bi", "O", "O", "Bi", "Br", "Br", "Bi", "O", "O", "Bi", "Br", "Br", "Bi", "O", "O", "Bi", "Br", "Br", "Bi", "O", "O", "Bi", "Br", "Br", "Bi", "O", "O", "Bi", "Br", "Br", "Bi", "O", "O", "Bi", "Br", "Br", "Bi", "O", "O", "Bi", "Br", "Se", "In", "In", "Se", "Se", "In", "In", "Se", "Se", "In", "In", "Se", "Se", "In", "In", "Se", "Se", "In", "In", "Se", "Se", "In", "In", "Se", "Se", "In", "In", "Se", "Se", "In", "In", "Se", "Se", "In", "In", "Se", "Se", "In", "In", "Se", "Se", "In", "In", "Se", "Se", "In", "In", "Se"], "cell": [[12.181927, 0.0, 0.0], [-3.852726, 13.730826, 0.0], [0.0, 0.0, 28.347043]], "positions": [[9.091412, 3.120643, 7.0], [7.837193, 5.617156, 8.593389], [9.673488, 4.993028, 9.848469], [7.255117, 3.744771, 9.848469], [9.091412, 3.120643, 11.103549], [7.837193, 5.617156, 12.696938], [4.074534, 13.106698, 7.0], [6.67304, 1.872385, 8.593389], [8.509336, 1.248257, 9.848469], [6.090964, 0.0, 9.848469], [4.074534, 13.106698, 11.103549], [6.67304, 1.872385, 12.696938], [6.582973, 8.11367, 7.0], [5.328754, 10.610184, 8.593389], [7.165049, 9.986055, 9.848469], [4.746678, 8.737799, 9.848469], [6.582973, 8.11367, 11.103549], [5.328754, 10.610184, 12.696938], [5.41882, 4.3689, 7.0], [4.164601, 6.865413, 8.593389], [6.000897, 6.241285, 9.848469], [3.582525, 4.993028, 9.848469], [5.41882, 4.3689, 11.103549], [4.164601, 6.865413, 12.696938], [4.254668, 0.624129, 7.0], [3.000449, 3.120642, 8.593389], [4.836744, 2.496514, 9.848469], [2.418373, 1.248257, 9.848469], [4.254668, 0.624129, 11.103549], [3.000449, 3.120642, 12.696938], [2.910381, 9.361927, 7.0], [1.656162, 11.85844, 8.593389], [3.492457, 11.234312, 9.848469], [1.074086, 9.986056, 9.848469], [2.910381, 9.361927, 11.103549], [1.656162, 11.85844, 12.696938], [1.746229, 5.617157, 7.0], [0.49201, 8.11367, 8.593389], [2.328305, 7.489541, 9.848469], [-0.090067, 6.241285, 9.848469], [1.746229, 5.617157, 11.103549], [0.49201, 8.11367, 12.696938], [0.582076, 1.872386, 7.0], [-0.672143, 4.368899, 8.593389], [1.164152, 3.744771, 9.848469], [10.927708, 2.496514, 9.848469], [0.582076, 1.872386, 11.103549], [-0.672143, 4.368899, 12.696938], [7.747125, 11.858441, 7.0], [10.345632, 0.624128, 8.593389], [0.0, 0.0, 9.848469], [5.91083, 12.482569, 9.848469], [7.747125, 11.858441, 11.103549], [10.345632, 0.624128, 12.696938], [-0.76221, 10.610184, 7.0], [-2.01643, 13.106697, 8.593389], [-0.180134, 12.482569, 9.848469], [-2.598506, 11.234312, 9.848469], [-0.76221, 10.610184, 11.103549], [-2.01643, 13.106697, 12.696938], [-1.926363, 6.865413, 7.0], [9.001345, 9.361927, 8.593389], [-1.344287, 8.737798, 9.848469], [8.419269, 7.489542, 9.848469], [-1.926363, 6.865413, 11.103549], [9.001345, 9.361927, 12.696938], [6.522248, 8.179648, 21.347043], [6.556901, 10.468119, 20.071007], [6.556901, 10.468119, 17.284974], [6.522248, 8.179648, 16.008938], [8.50059, 4.746942, 21.347043], [8.535243, 7.035413, 20.071007], [8.535243, 7.035413, 17.284974], [8.50059, 4.746942, 16.008938], [10.478933, 1.314235, 21.347043], [10.513585, 3.602706, 20.071007], [10.513585, 3.602706, 17.284974], [10.478933, 1.314235, 16.008938], [2.461606, 8.179648, 21.347043], [2.496259, 10.468119, 20.071007], [2.496259, 10.468119, 17.284974], [2.461606, 8.179648, 16.008938], [4.439948, 4.746942, 21.347043], [4.474601, 7.035413, 20.071007], [4.474601, 7.035413, 17.284974], [4.439948, 4.746942, 16.008938], [6.41829, 1.314235, 21.347043], [6.452943, 3.602706, 20.071007], [6.452943, 3.602706, 17.284974], [6.41829, 1.314235, 16.008938], [4.543906, 11.612355, 21.347043], [8.431285, 0.17, 20.071007], [8.431285, 0.17, 17.284974], [4.543906, 11.612355, 16.008938], [-1.599037, 8.179648, 21.347043], [-1.564384, 10.468119, 20.071007], [-1.564384, 10.468119, 17.284974], [-1.599037, 8.179648, 16.008938], [0.379305, 4.746942, 21.347043], [0.413958, 7.035413, 20.071007], [0.413958, 7.035413, 17.284974], [0.379305, 4.746942, 16.008938], [2.357648, 1.314235, 21.347043], [2.3923, 3.602706, 20.071007], [2.3923, 3.602706, 17.284974], [2.357648, 1.314235, 16.008938], [0.483264, 11.612355, 21.347043], [4.370642, 0.17, 20.071007], [4.370642, 0.17, 17.284974], [0.483264, 11.612355, 16.008938], [8.604549, 11.612355, 21.347043], [0.31, 0.17, 20.071007], [0.31, 0.17, 17.284974], [8.604549, 11.612355, 16.008938]]}, "relaxed": {"symbols": ["Br", "Bi", "O", "O", "Bi", "Br", "Br", "Bi", "O", "O", "Bi", "Br", "Br", "Bi", "O", "O", "Bi", "Br", "Br", "Bi", "O", "O", "Bi", "Br", "Br", "Bi", "O", "O", "Bi", "Br", "Br", "Bi", "O", "O", "Bi", "Br", "Br", "Bi", "O", "O", "Bi", "Br", "Br", "Bi", "O", "O", "Bi", "Br", "Br", "Bi", "O", "O", "Bi", "Br", "Br", "Bi", "O", "O", "Bi", "Br", "Br", "Bi", "O", "O", "Bi", "Br", "Se", "In", "In", "Se", "Se", "In", "In", "Se", "Se", "In", "In", "Se", "Se", "In", "In", "Se", "Se", "In", "In", "Se", "Se", "In", "In", "Se", "Se", "In", "In", "Se", "Se", "In", "In", "Se", "Se", "In", "In", "Se", "Se", "In", "In", "Se", "Se", "In", "In", "Se", "Se", "In", "In", "Se"], "cell": [[12.181927, 0.0, 0.0], [-3.852726, 13.730826, 0.0], [0.0, 0.0, 28.52094]], "positions": [[9.09145, 3.120949, 7.000639], [7.836396, 5.617746, 8.59653], [9.673079, 4.994252, 9.856515], [7.255438, 3.746988, 9.84268], [9.091525, 3.122278, 11.104319], [7.830135, 5.627476, 12.690531], [4.074476, 13.106891, 7.000812], [6.673868, 1.872766, 8.596884], [8.510437, 1.248863, 9.855881], [6.090648, 0.000402, 9.843565], [4.07439, 13.105231, 11.104369], [6.678724, 1.88284, 12.677729], [6.582771, 8.114422, 7.000618], [5.329822, 10.610169, 8.596659], [7.165505, 9.986198, 9.857292], [4.745603, 8.73694, 9.844502], [6.583206, 8.114009, 11.110015], [5.336023, 10.602387, 12.694342], [5.418889, 4.369394, 7.001638], [4.16619, 6.866186, 8.596154], [5.999864, 6.242396, 9.857559], [3.581537, 4.994489, 9.845167], [5.418307, 4.370452, 11.106951], [4.165482, 6.866883, 12.708406], [4.254272, 0.624302, 7.001085], [3.000938, 3.121369, 8.595914], [4.836264, 2.497525, 9.857838], [2.419088, 1.248455, 9.84562], [4.253515, 0.624376, 11.104314], [2.999075, 3.123281, 12.707464], [2.90936, 9.361665, 7.001745], [1.656233, 11.85829, 8.596736], [3.492428, 11.233525, 9.857469], [1.073398, 9.985582, 9.845424], [2.911567, 9.360952, 11.10693], [1.668003, 11.862172, 12.694641], [1.746216, 5.616764, 7.001041], [0.492496, 8.113998, 8.596306], [2.328118, 7.48863, 9.860003], [-0.089755, 6.241364, 9.845792], [1.747616, 5.618217, 11.105991], [0.490452, 8.11347, 12.707906], [0.583421, 1.872734, 7.00029], [-0.67283, 4.369634, 8.596303], [1.164677, 3.744476, 9.85874], [10.92826, 2.496428, 9.843196], [0.582519, 1.872603, 11.104526], [-0.684892, 4.363756, 12.692978], [7.746679, 11.858648, 7.0], [10.345154, 0.624254, 8.596475], [0.001649, -0.000162, 9.857459], [5.910842, 12.481128, 9.843547], [7.747713, 11.85738, 11.10769], [10.343245, 0.612405, 12.67995], [-0.761615, 10.610309, 7.000786], [-2.017242, 13.106123, 8.595692], [-0.181064, 12.482821, 9.8594], [-2.597299, 11.233621, 9.844873], [-0.763621, 10.609517, 11.106494], [-2.014039, 13.104992, 12.709022], [-1.925791, 6.865675, 7.001121], [9.000239, 9.361466, 8.596067], [-1.344415, 8.738186, 9.858661], [8.419771, 7.491104, 9.84513], [-1.926594, 6.867031, 11.106241], [8.99929, 9.362678, 12.708576], [6.515757, 8.169107, 21.519266], [6.563422, 10.478415, 20.242542], [6.564666, 10.477484, 17.449968], [6.515329, 8.168282, 16.163902], [8.493433, 4.737148, 21.519479], [8.540855, 7.045277, 20.243193], [8.541561, 7.047325, 17.451526], [8.500116, 4.72753, 16.186466], [10.473718, 1.303599, 21.519753], [10.51972, 3.613124, 20.245788], [10.522483, 3.614511, 17.464417], [10.473318, 1.311773, 16.196569], [2.456303, 8.168683, 21.518849], [2.500821, 10.477777, 20.244932], [2.501224, 10.477096, 17.45725], [2.457514, 8.172366, 16.172489], [4.433507, 4.737032, 21.520221], [4.481545, 7.045409, 20.242179], [4.482566, 7.045601, 17.449272], [4.437116, 4.734799, 16.170119], [6.41088, 1.304071, 21.519535], [6.458666, 3.613047, 20.244124], [6.458617, 3.614356, 17.456848], [6.408906, 1.296359, 16.197642], [4.538014, 11.600795, 21.518943], [8.43687, 0.180227, 20.246065], [8.437727, 0.178277, 17.464793], [4.532345, 11.609807, 16.181702], [-1.606455, 8.169248, 21.519206], [-1.559856, 10.477837, 20.24333], [-1.560456, 10.477782, 17.453551], [-1.605486, 8.164301, 16.173538], [0.374617, 4.736735, 21.519621], [0.419082, 7.045234, 20.244679], [0.421537, 7.047621, 17.45673], [0.381437, 4.739312, 16.186066], [2.350668, 1.303936, 21.52094], [2.399961, 3.612968, 20.243095], [2.402693, 3.611692, 17.454676], [2.350012, 1.303497, 16.175227], [0.475616, 11.601518, 21.519222], [4.375431, 0.180301, 20.244442], [4.37354, 0.178537, 17.459261], [0.468423, 11.598571, 16.183559], [8.597324, 11.601551, 21.51993], [0.317239, 0.180808, 20.243528], [0.320064, 0.177947, 17.455676], [8.593171, 11.602924, 16.168195]]}}, "run_times": ["r²SCAN+rVV10 relaxation of a free sheet in VASP, on 8×8 k-points, 2 runs (4 to 6 atoms): 367 to 520 s each on 16 vCPUs (AMD EPYC).", "r²SCAN and HSE06 bands of a free sheet in VASP, on 12×12 k-points, 2 runs (4 to 6 atoms): 353 to 623 s each on 16 vCPUs (AMD EPYC, Intel Xeon).", "r²SCAN bands of a free sheet with spin–orbit coupling in VASP, on 24×24 k-points, 2 runs (4 to 6 atoms): 667 to 733 s each on 16 vCPUs (AMD EPYC).", "r²SCAN+rVV10 search for the stack's spacing in VASP, on 2×2 k-points (114 atoms): 3,990 s on 60 vCPUs (Intel Xeon).", "r²SCAN+rVV10 relaxation of the stack in VASP, on 2×2 k-points (114 atoms): 4,460 s on 60 vCPUs (AMD EPYC).", "r²SCAN+rVV10 energy and dipole of the stack in VASP, on 2×2 k-points (114 atoms): 6,623 s on 60 vCPUs (Intel Xeon).", "r²SCAN+rVV10 energy and dipole of the stack's lower sheet in VASP, on 2×2 k-points (66 atoms): 1,260 s on 60 vCPUs (AMD EPYC).", "r²SCAN+rVV10 energy and dipole of the stack's upper sheet in VASP, on 2×2 k-points (48 atoms): 522 s on 60 vCPUs (Intel Xeon)."]}